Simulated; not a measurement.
{"material": "amorphous SiO₂/largely crystalline HfO₂ with an oxide layer of 75% Ga and 25% Ti", "family": "dipole layers between amorphous silica and largely crystalline hafnia", "design": {"dopant": "Ga", "codopant": "Ti", "share": 25}, "added_cations_1e14_per_cm2": {"Ga": 5.44, "Ti": 1.81}, "method": "Learned potentials made this structure. NEP89 quenched the two films, and PET-MAD relaxed them, and then, with every mass set to 25 u, melted the middle of the stack at 5000 K, held it at 3200 K for 4.5 ps, cooled it to 1400 K in 9 ps and then to 100 K, and relaxed it. r²SCAN at 500 eV (PAW, Γ point, dipole correction) then relaxed it for up to 12 steps, towards 0.12 eV/Å. Atoms tagged 0 stayed where the potentials put them, and those tagged 2 moved as one body. The undoped stacks' and crystalline oxides' values were calculated beforehand in the DFT code, with the same PAW files. A threshold shift is the vacuum step of a blank, which is the same stack with a layer of HfO₂, less this stack's.", "check_against_measurements": "This method missed its check: for six elements, differences between mean shifts were 0.32 V off, where 0.25 was allowed and predicting no change gives 0.44. That supports a large change's direction, and not its size. The other quantities are unchecked. No measured shift was compared for Ga. Measured with Ti alone, in other stacks: about +0.25 V for 1 nm of its oxide (Maeng et al., Applied Physics Letters 96, 082905, 2010).", "limits": "There is no silicon channel, gate metal or fixed charge, and the layer was put at the interface by hand. The potentials have no explicit long-range electrostatics. PET-MAD's energies favour large dipoles more than r²SCAN's do, so it probably exaggerates differences between layers. The slab's free faces can set its gap. The melt's height is fixed by an assumed volume for each oxide, which the added thickness mostly repeats.", "note": "This is one small glass. Its step scatters from glass to glass by 0.6 to 1.2 V, depending on the layer, so only the mean of many is a prediction. A state's shares are as the DFT code divides it among the atoms, and another division would give other shares.", "zero_of_the_shifts": "The blank only adds HfO₂ to HfO₂, which should shift nothing, yet its vacuum step lies 0.26 ± 0.05 V from that of the stack with no layer, for an unknown cause. So the zero of these shifts is unsure by about that much, and those from the blank were mostly more negative than the measured ones.", "threshold_shift_of_all_cells_V": {"mean": 0.077, "standard_error": 0.066, "cells": 128, "mean_from_the_stack_with_no_layer": 0.342}, "r2SCAN": {"vacuum_step_hafnia_less_silica_eV": -1.88, "slab_gap_eV": 3.492, "highest_filled_state_shares": {"O": 0.96, "Si": 0.03, "Hf": 0.01, "Ga": 0.01, "Ti": 0.0}, "lowest_empty_state_shares": {"O": 0.2, "Si": 0.0, "Hf": 0.03, "Ga": 0.03, "Ti": 0.73}, "threshold_shift_V": 0.356, "largest_force_left_eV_per_angstrom": 0.086, "dopants": {"Ga": {"effective_coordination_number": 4.13, "oxygen_bond_angstrom": 1.879, "share_of_its_oxygens_on_Si": 0.39, "share_of_its_oxygens_on_Hf": 0.52}, "Ti": {"effective_coordination_number": 4.0, "oxygen_bond_angstrom": 1.845, "share_of_its_oxygens_on_Si": 0.22, "share_of_its_oxygens_on_Hf": 0.33}}, "Si_O_Si_bridges": 43, "oxygens_on_one_Si": 10, "O_O_bonds": 0}, "structure_from_the_learned_potentials": {"cell_angstrom": [10.5, 10.5, 29.0], "elements": "O Si Si O O O Si O O O O Si O Si Si O Si Si O O O Si Si O O O O O O O O O Si O O O Si Si O O O Si O O O O Si O Si O Si O O O O Si O O Si Si O O Si Si O O Si O Si O O O Hf O O Hf O O Hf O O O Hf Hf Hf O O Hf O O Hf O O Hf O O O Hf O O O O O O Hf Hf O O O O O O O O O O O Hf Hf O O O O O O Hf Hf O O Hf O O Hf Hf Hf O O O O Hf O Hf Hf Hf Ga Ga Ga Ga Ti O Ti O O O O O Ga Ga O O O O O O O", "tags": "110111100111101011111011101101111001010000000011000001100111110010010000122122112221122122111222111111122111211212221221112122122211222221111221111111111111111111111", "positions_angstrom": [[1.394, 2.434, 9.72], [1.632, 7.996, 9.548], [0.545, 3.571, 8.978], [0.677, 3.039, 12.175], [0.112, 4.649, 10.056], [8.72, 3.411, 11.934], [4.905, 2.009, 11.978], [4.433, 6.752, 5.391], [5.133, 9.379, 5.887], [8.502, 9.42, 10.617], [4.851, 5.493, 9.615], [10.068, 6.034, 10.642], [6.814, 9.709, 12.727], [8.955, 9.348, 7.027], [3.856, 10.3, 14.034], [5.259, 4.156, 5.447], [9.901, 8.984, 13.93], [7.079, 8.973, 11.332], [0.366, 9.174, 12.645], [4.881, 1.384, 10.459], [6.696, 4.959, 12.69], [8.358, 6.497, 8.281], [1.781, 9.676, 12.033], [6.464, 2.385, 12.233], [4.12, 3.42, 12.158], [4.256, 7.725, 7.828], [8.722, 6.357, 9.836], [9.953, 5.613, 12.231], [6.817, 6.023, 8.205], [2.992, 0.427, 15.234], [0.261, 9.189, 15.35], [7.056, 7.386, 11.535], [5.892, 0.434, 9.588], [9.848, 2.943, 8.003], [9.446, 10.3, 8.241], [2.927, 9.326, 13.108], [4.066, 5.213, 5.825], [0.781, 1.82, 11.101], [5.896, 3.523, 7.857], [5.955, 1.586, 5.932], [10.474, 4.151, 5.714], [6.244, 3.152, 6.311], [1.408, 8.662, 8.064], [2.59, 8.597, 5.824], [10.284, 9.016, 6.102], [8.441, 7.936, 7.601], [7.184, 3.714, 11.701], [9.91, 1.109, 10.588], [6.064, 0.06, 6.545], [7.864, 3.404, 6.125], [1.165, 8.214, 6.531], [2.559, 4.74, 5.377], [1.379, 4.453, 7.88], [7.43, 1.028, 9.54], [1.755, 0.778, 11.823], [1.242, 4.994, 6.329], [0.971, 6.608, 6.36], [2.566, 6.684, 9.451], [9.997, 4.001, 12.701], [8.85, 0.231, 9.727], [4.474, 0.969, 13.126], [6.937, 4.07, 10.152], [9.262, 3.897, 6.789], [3.867, 6.323, 8.618], [2.166, 9.11, 10.568], [5.434, 0.229, 8.045], [4.122, 8.143, 6.23], [0.388, 7.371, 10.361], [6.134, 4.733, 8.918], [9.126, 5.378, 7.431], [7.634, 10.082, 6.388], [3.843, 5.244, 7.424], [3.831, 2.4, 18.384], [5.562, 7.71, 21.806], [5.561, 10.433, 21.613], [0.473, 2.332, 18.201], [9.062, 7.709, 21.805], [7.314, 5.223, 23.567], [9.107, 10.448, 16.266], [5.501, 1.033, 18.037], [9.064, 10.432, 21.613], [0.311, 2.782, 23.618], [9.062, 3.93, 23.194], [9.064, 5.037, 19.441], [7.207, 2.14, 18.189], [3.811, 5.224, 23.568], [9.06, 2.458, 21.805], [3.553, 7.726, 18.03], [3.811, 8.032, 23.62], [7.312, 2.782, 23.623], [9.157, 10.134, 19.579], [2.08, 9.15, 17.638], [9.089, 6.512, 18.046], [9.063, 9.179, 23.196], [0.313, 8.031, 23.619], [0.313, 10.474, 23.57], [0.262, 3.837, 19.625], [2.018, 5.027, 19.448], [3.912, 6.333, 19.653], [1.763, 6.576, 18.138], [7.276, 6.288, 19.97], [7.422, 9.044, 19.503], [0.292, 1.142, 16.4], [0.311, 5.224, 23.568], [2.063, 3.929, 23.194], [7.384, 7.828, 17.865], [7.897, 1.796, 16.103], [7.432, 9.13, 16.245], [7.312, 10.472, 23.57], [0.402, 9.009, 19.766], [5.465, 3.556, 17.61], [9.064, 5.183, 21.61], [3.92, 3.837, 19.745], [2.063, 10.432, 21.613], [5.563, 5.184, 21.612], [5.563, 2.458, 21.807], [4.757, 5.124, 14.907], [5.563, 3.93, 23.195], [7.312, 6.594, 22.094], [0.233, 6.295, 20.03], [7.53, 4.541, 15.63], [0.368, 1.099, 19.901], [2.063, 2.458, 21.805], [3.685, 7.266, 16.117], [3.812, 2.782, 23.62], [3.812, 1.343, 22.096], [5.648, 5.064, 19.429], [7.313, 8.031, 23.622], [2.061, 5.183, 21.611], [2.062, 9.179, 23.195], [6.088, 6.11, 17.642], [8.989, 7.656, 13.828], [0.311, 6.594, 22.093], [5.563, 9.18, 23.196], [0.311, 1.343, 22.095], [2.062, 7.71, 21.803], [3.812, 10.473, 23.571], [3.837, 1.097, 19.985], [9.399, 3.609, 17.483], [2.076, 10.221, 19.511], [5.453, 8.591, 18.059], [7.311, 1.344, 22.096], [3.812, 6.594, 22.094], [5.524, 10.082, 19.498], [4.725, 4.869, 13.037], [6.885, 9.135, 14.442], [5.866, 4.858, 16.281], [7.584, 6.656, 13.089], [8.815, 3.392, 15.731], [7.369, 3.777, 19.371], [4.551, 7.206, 14.544], [6.457, 7.216, 14.469], [8.984, 1.05, 18.17], [7.236, 1.048, 19.957], [2.226, 1.135, 18.03], [4.952, 9.246, 14.625], [0.177, 7.563, 18.522], [1.638, 10.29, 16.206], [8.824, 10.199, 14.263], [3.955, 6.533, 12.995], [5.932, 9.466, 10.273], [2.138, 3.602, 17.932], [9.883, 3.871, 14.297], [9.406, 9.0, 17.787], [3.696, 9.069, 19.715]]}, "structure_after_r2SCAN": {"cell_angstrom": [10.5, 10.5, 29.0], "elements": "O Si Si O O O Si O O O O Si O Si Si O Si Si O O O Si Si O O O O O O O O O Si O O O Si Si O O O Si O O O O Si O Si O Si O O O O Si O O Si Si O O Si Si O O Si O Si O O O Hf O O Hf O O Hf O O O Hf Hf Hf O O Hf O O Hf O O Hf O O O Hf O O O O O O Hf Hf O O O O O O O O O O O Hf Hf O O O O O O Hf Hf O O Hf O O Hf Hf Hf O O O O Hf O Hf Hf Hf Ga Ga Ga Ga Ti O Ti O O O O O Ga Ga O O O O O O O", "tags": "110111100111101011111011101101111001010000000011000001100111110010010000122122112221122122111222111111122111211212221221112122122211222221111221111111111111111111111", "positions_angstrom": [[1.396, 2.441, 9.732], [1.636, 7.996, 9.537], [0.545, 3.571, 8.978], [0.655, 3.049, 12.171], [0.09, 4.646, 10.055], [8.693, 3.424, 11.998], [4.87, 2.083, 11.907], [4.433, 6.752, 5.391], [5.133, 9.379, 5.887], [8.492, 9.419, 10.586], [4.853, 5.494, 9.618], [10.054, 6.043, 10.62], [6.775, 9.781, 12.654], [8.955, 9.348, 7.027], [3.797, 10.402, 13.975], [5.259, 4.156, 5.447], [9.863, 9.022, 13.886], [7.062, 8.998, 11.289], [0.325, 9.152, 12.594], [4.875, 1.434, 10.405], [6.679, 5.01, 12.662], [8.358, 6.497, 8.281], [1.74, 9.676, 12.016], [6.42, 2.433, 12.234], [4.095, 3.503, 12.059], [4.256, 7.725, 7.828], [8.701, 6.363, 9.838], [9.941, 5.64, 12.213], [6.817, 6.023, 8.205], [2.961, 0.571, 15.166], [0.224, 9.311, 15.288], [7.053, 7.42, 11.54], [5.885, 0.455, 9.574], [9.848, 2.943, 8.003], [9.446, 10.3, 8.241], [2.864, 9.354, 13.13], [4.066, 5.213, 5.825], [0.753, 1.831, 11.098], [5.896, 3.523, 7.857], [5.955, 1.586, 5.932], [10.474, 4.151, 5.714], [6.244, 3.152, 6.311], [1.408, 8.662, 8.064], [2.59, 8.597, 5.824], [10.284, 9.016, 6.102], [8.441, 7.936, 7.601], [7.171, 3.746, 11.705], [9.881, 1.132, 10.581], [6.064, 0.06, 6.545], [7.864, 3.404, 6.125], [1.165, 8.214, 6.531], [2.559, 4.74, 5.377], [1.379, 4.453, 7.88], [7.423, 1.042, 9.542], [1.704, 0.777, 11.831], [1.242, 4.994, 6.329], [0.971, 6.608, 6.36], [2.567, 6.683, 9.452], [9.998, 4.039, 12.687], [8.839, 0.238, 9.711], [4.39, 1.04, 13.028], [6.95, 4.069, 10.147], [9.262, 3.897, 6.789], [3.867, 6.323, 8.618], [2.165, 9.106, 10.57], [5.434, 0.229, 8.045], [4.122, 8.143, 6.23], [0.377, 7.371, 10.321], [6.134, 4.733, 8.918], [9.126, 5.378, 7.431], [7.634, 10.082, 6.388], [3.843, 5.244, 7.424], [3.773, 2.56, 18.252], [5.508, 7.869, 21.669], [5.506, 10.592, 21.475], [0.415, 2.5, 18.084], [9.007, 7.869, 21.667], [7.259, 5.383, 23.43], [9.057, 10.603, 16.138], [5.448, 1.195, 17.904], [9.01, 10.592, 21.476], [0.256, 2.942, 23.48], [9.007, 4.09, 23.057], [9.005, 5.191, 19.302], [7.148, 2.305, 18.06], [3.756, 5.383, 23.43], [9.005, 2.618, 21.667], [3.508, 7.883, 17.892], [3.756, 8.191, 23.482], [7.257, 2.941, 23.486], [9.103, 10.298, 19.448], [2.044, 9.307, 17.513], [9.029, 6.672, 17.915], [9.008, 9.339, 23.059], [0.258, 8.191, 23.482], [0.258, 10.634, 23.433], [0.206, 3.998, 19.503], [1.965, 5.188, 19.313], [3.857, 6.493, 19.511], [1.711, 6.739, 18.015], [7.212, 6.458, 19.828], [7.359, 9.221, 19.372], [0.24, 1.291, 16.279], [0.256, 5.384, 23.43], [2.008, 4.089, 23.057], [7.323, 7.986, 17.757], [7.849, 1.967, 15.974], [7.369, 9.302, 16.153], [7.257, 10.632, 23.432], [0.353, 9.166, 19.638], [5.408, 3.723, 17.466], [9.009, 5.343, 21.473], [3.866, 3.995, 19.608], [2.008, 10.592, 21.475], [5.508, 5.343, 21.474], [5.508, 2.618, 21.67], [4.678, 5.243, 14.776], [5.508, 4.09, 23.057], [7.257, 6.754, 21.957], [0.172, 6.454, 19.893], [7.483, 4.744, 15.515], [0.308, 1.259, 19.766], [2.008, 2.617, 21.668], [3.638, 7.38, 15.988], [3.757, 2.942, 23.483], [3.757, 1.503, 21.958], [5.591, 5.23, 19.293], [7.258, 8.191, 23.484], [2.006, 5.343, 21.474], [2.007, 9.339, 23.058], [6.018, 6.276, 17.515], [8.984, 7.671, 13.85], [0.256, 6.753, 21.956], [5.508, 9.339, 23.059], [0.256, 1.503, 21.957], [2.007, 7.869, 21.666], [3.757, 10.633, 23.434], [3.781, 1.259, 19.85], [9.317, 3.774, 17.397], [2.023, 10.374, 19.381], [5.396, 8.763, 17.934], [7.256, 1.503, 21.959], [3.757, 6.754, 21.956], [5.462, 10.246, 19.363], [4.704, 4.969, 12.911], [6.818, 9.25, 14.365], [5.803, 5.032, 16.146], [7.569, 6.701, 13.095], [8.75, 3.568, 15.64], [7.306, 3.946, 19.238], [4.488, 7.342, 14.396], [6.394, 7.33, 14.417], [8.916, 1.205, 18.039], [7.179, 1.223, 19.823], [2.162, 1.302, 17.908], [4.91, 9.37, 14.561], [0.118, 7.723, 18.388], [1.577, 10.448, 16.1], [8.791, 10.258, 14.152], [3.966, 6.642, 12.832], [5.911, 9.48, 10.24], [2.068, 3.768, 17.812], [9.935, 3.962, 14.293], [9.354, 9.161, 17.674], [3.638, 9.225, 19.589]]}, "run_times": ["melt and quench of 2 cells with the learned potential PET-MAD, 64 runs (165 atoms): 2,139 to 5,651 s each on 4 vCPUs (AMD EPYC, Intel Xeon).", "r²SCAN relaxation, 128 runs (165 atoms): 107 to 778 s each on 16 vCPUs (AMD EPYC, Intel Xeon).", "HSE06 single point, 4 runs (165 atoms): 545 to 797 s each on 16 vCPUs (AMD EPYC)."]}